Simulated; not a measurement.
{"formula": "CoMoTeO6", "space_group": "P2_12_12", "property": "lattice thermal conductivity", "of": {"temperature_K": 300}, "method": {"name": "the phonons' Boltzmann equation with three-phonon, four-phonon and isotope scattering but none by spins, and wave-like tunnelling between branches, on forces from r²SCAN+U+rVV10", "program": "The DFT code, phono3py 4.13 and FourPhonon 1.3, with our own scripts for the force constants", "known_error": "In our test of r²SCAN+rVV10 near 300 K on 14 crystals of layers or chains, and none of molecules, it was typically a factor of 1.4 from the measured value, and mostly too high. None of those was a metal or a magnet, or held hydrogen."}, "notes": ["The conductivity is a mean over directions, for the perfect lattice as it is at 0 K, whether or not that survives to this temperature.", "The force constants were fitted to the forces in 78 randomly displaced supercells, with Born charges found by perturbation theory with PBEsol+U, on the crystal as relaxed in that, with a U of 3.32 eV on Co and 4.38 eV on Mo.", "The forces are those of the antiferromagnetic state that was calculated, at 0 K. Heat that the spins carry is left out, and so is their scattering of phonons. That scattering would lower the lattice's part, above all where the spins are disordered. In our test at 300 K, MnF₂, MnO and MnTe, and NiO and Fe₂O₃ with a U, came out at 0.7 to 1.4 times their measured conductivities, but Cr₂O₃ at 3.4 times.", "The strongest bonds set the cubic forces' share, which says little of a loosely held atom.", "The carriers' medians are weighted by the heat that each mode carries, and that of the free path needn't be the product of the other two. These medians follow whichever modes still carry the heat, so more scattering can raise them.", "Branches are counted from the lowest at each wavevector.", "The phonons' mesh has 405 wavevectors, and a listed mode's share of the heat is that of all its equivalent wavevectors together. The modes nearest Γ also stand for the longer waves that the mesh misses, so their shares, and those of the lowest frequencies, depend on the mesh.", "Tunnelling between branches is in the conductivity, and is left out of the shares of the heat and of the medians.", "The grains' walls are taken to scatter every phonon.", "An element's sites are numbered in the order in which the structure lists them.", "The heat capacity and the diffusivity too are the vibrations' alone.", "Wavevectors q are in the reciprocal axes of the conventional cell.", "The values leave out spin–orbit coupling.", "The remaining notes are on the crystal's structure and ground state.", "In our tests on oxides, the gap in r²SCAN with a U missed measured ones by 0.5 eV on average, and was about as often too wide as too narrow.", "r²SCAN+U+rVV10 can choose the wrong magnetic order, or give one to a crystal that really has none."], "caution": "Some of these results are doubtful; see the notes after them.", "values": {"conductivity_W_per_m_K": 2.6, "conductivity_by_axis_W_per_m_K": {"a": null, "b": 3.5, "c": null}, "isotopically_pure_conductivity_W_per_m_K": 2.6, "conductivity_in_100_nm_grains_W_per_m_K": 2.2, "frequency_below_which_heat_is_carried_in_100_nm_grains_cm-1": {"50%": 64, "90%": 277}, "percent_of_heat_by_the_lowest_three_branches_in_100_nm_grains": 59, "lattice_thermal_diffusivity_mm2_per_s": 1.1, "isochoric_heat_capacity_MJ_per_m3_K": 2.46, "heat_carriers": {"median_free_path_nm": 12, "median_speed_km_per_s": 2.2, "median_lifetime_ps": 5.0, "percent_of_heat_capacity_that_carries_half_the_heat": 1.3}, "frequency_below_which_heat_is_carried_cm-1": {"50%": 54, "90%": 223}, "percent_of_heat_by_frequency_cm-1": {"0 to 50": 45, "50 to 100": 32, "100 to 150": 7, "150 to 200": 5, "200 to 250": 2, "250 to 300": 2, "300 to 350": 1, "350 to 400": 1, "over 400": 4}, "percent_of_heat_by_branch": {"1": 22, "2": 23, "3": 21, "4": 8, "5": 3, "6": 2, "7 to 54": 21}, "modes_that_carry_the_most_heat": [{"branch": 3, "at": "q = (0, 1/9, 0)", "equivalent_wavevectors": 2, "frequency_cm-1": 38, "speed_km_per_s": 4.9, "lifetime_ps": 18, "percent_of_heat": 3.1}, {"branch": 3, "at": "q = (1/9, 0, 0)", "equivalent_wavevectors": 2, "frequency_cm-1": 40, "speed_km_per_s": 4.9, "lifetime_ps": 16, "percent_of_heat": 2.8}, {"branch": 2, "at": "q = (0, 1/9, 0)", "equivalent_wavevectors": 2, "frequency_cm-1": 21, "speed_km_per_s": 2.8, "lifetime_ps": 35, "percent_of_heat": 2.0}, {"branch": 3, "at": "q = (0, 0, 1/5)", "equivalent_wavevectors": 2, "frequency_cm-1": 31, "speed_km_per_s": 3.8, "lifetime_ps": 17, "percent_of_heat": 2.0}, {"branch": 3, "at": "q = (0, 1/9, 1/5)", "equivalent_wavevectors": 4, "frequency_cm-1": 42, "speed_km_per_s": 4.0, "lifetime_ps": 9.7, "percent_of_heat": 2.0}, {"branch": 2, "at": "q = (1/9, 0, 0)", "equivalent_wavevectors": 2, "frequency_cm-1": 24, "speed_km_per_s": 3.0, "lifetime_ps": 29, "percent_of_heat": 1.9}, {"branch": 3, "at": "q = (1/9, 1/9, 0)", "equivalent_wavevectors": 4, "frequency_cm-1": 52, "speed_km_per_s": 4.1, "lifetime_ps": 9.2, "percent_of_heat": 1.9}, {"branch": 1, "at": "q = (0, 1/9, 0)", "equivalent_wavevectors": 2, "frequency_cm-1": 14, "speed_km_per_s": 2.1, "lifetime_ps": 62, "percent_of_heat": 1.9}], "heat_capacity_weighted_anharmonic_linewidth_percent_of_frequency": 3.0, "cubic_forces_at_classical_thermal_displacements_percent_of_harmonic": 15, "four_phonon_percent_of_heat_carrying_phonons_scattering": 10, "tunnelling_percent_of_conductivity": 16}, "structure": {"cell": {"a": 5.058, "b": 5.218, "c": 8.758}, "sites": [["Co", "2a", 0, 0, 0.0232], ["Mo", "2b", 0, 0.5, 0.6912], ["Te", "2b", 0, 0.5, 0.25], ["O", "4c", 0.1574, 0.7108, 0.5722], ["O", "4c", 0.2194, 0.3181, 0.1098], ["O", "4c", 0.2451, 0.8143, 0.2033]], "relaxed_in": "r²SCAN+U+rVV10 (U = 2.3 eV on Co and 2.7 eV on Mo)", "starting_structure": "a measured one from the Crystallography Open Database"}, "ground_state": {"method": "r²SCAN+U+rVV10", "program": "dft", "energy_above_hull_meV_per_atom": 12, "magnetic_order": "antiferromagnetic"}, "notes_on_the_results": {"notes": ["The lowest value by direction isn't settled, since much of it is tunnelling between modes, which this method overestimates across weakly bound layers or chains. So only the highest counts as a value.", "The conductivity would be 10% higher without four-phonon scattering, and 1% lower in the relaxation-time approximation.", "Our own correction for the longest sound waves, which phono3py's mesh samples poorly, gives 11% of the conductivity.", "Tunnelling isn't calculated again for the mean values without four-phonon scattering, with one isotope of each element and in grains, but is held at 0.42 W/(m K).", "By the fitted force constants, the lowest optical mode at Γ is 55 cm⁻¹, moving the atoms mostly along b, with 38% of its kinetic energy on Mo, 31% on Te and 23% on O; and the lowest mode of the waves that double the cell, at q = (0, 0, 1/2), is 28 cm⁻¹, moving the atoms mostly along b, with 39% of its kinetic energy on Te, 24% on O (11% on O2 and 11% on O3), 21% on Co and 17% on Mo. Under 40 cm⁻¹ the fit can be off by tens of cm⁻¹, and can hide a weak instability.", "A separate calculation of its harmonic spectrum, by frozen waves, found no imaginary mode at its own wavevectors."]}, "run_times": {"this_property": ["Drawing of randomly displaced supercells: 2 s on 4 vCPUs (AMD EPYC).", "r²SCAN+U+rVV10 single point, 25 runs (spin-polarised): from 69 s (54 atoms, 2×2×2 k-mesh) to 8.2 min (90 atoms, 2×2×2 k-mesh) on 4 vCPUs, summing to 94 min.", "r²SCAN+U+rVV10 single point, 10 runs (spin-polarised): from 4 s (90 atoms, 4 k-points) to 6 s (90 atoms, 8 k-points) on one H100 GPU, summing to 51 s.", "r²SCAN+U+rVV10 single point, 47 runs (spin-polarised): from 20 s (72 atoms, 4 k-points) to 2.4 min (90 atoms, 3 k-points) on 16 vCPUs, summing to 41 min.", "PBEsol+U single point, 4 runs (18 atoms, spin-polarised): from 11 s (24 k-points, light settings) to 31 s (48 k-points) on 4 vCPUs, summing to 80 s.", "PBEsol+U search for the lowest filling of the orbitals, 2 runs (18 atoms, 18 k-points, spin-polarised, light settings): 18 to 94 s each on 4 vCPUs.", "PBEsol+U relaxation, 2 runs (18 atoms, spin-polarised): 28 s (150 k-points, 2 steps) and 31 s (48 k-points, 8 steps) on 16 vCPUs (Intel Xeon).", "PBEsol+U single point with band energies, 2 runs (18 atoms, 150 k-points, spin-polarised): 80 s (bands at 101 k-points) and 84 s (bands at 24 k-points) on 4 vCPUs.", "PBEsol+U DFPT permittivity and Born charges with their ground state (18 atoms, 64 k-points, 240-point k-mesh for the field's response in a reduced basis, spin-polarised): 4.2 min on 16 vCPUs (AMD EPYC).", "phono3py and FourPhonon, phonon Boltzmann transport with three-phonon scattering and randomly sampled four-phonon processes, after a fit of force constants to given forces (18 atoms, 405 three-phonon q-points): 4.3 min on 16 vCPUs (AMD EPYC).", "Together these used 20 vCPU-hours and 51 s of an H100."]}}